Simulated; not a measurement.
{"formula": "MgSc6Te8", "space_group": "Fm-3m", "property": "plasma frequency and Fermi velocity", "method": {"name": "r²SCAN+rVV10", "program": "The DFT code and BoltzTraP2 26.3.1", "known_error": "In our tests on 28 metals, its plasma frequencies missed the measured ones by 13% in the median and were mostly too high, most of all in the magnets Fe and FeSn, at 1.7 and 2.6 times the measured."}, "notes": ["BoltzTraP2 interpolated the bands from 2456 irreducible k-points. The sums over the Fermi surface are at 300 K, without spin–orbit coupling. The plasma frequency is Drude's, unscreened. All electrons are taken to have one mean free path λ, which isn't calculated. Correlations that make electrons heavier are left out."], "structure": {"cell": {"a": 11.692}, "sites": [["Mg", "4a", 0, 0, 0], ["Sc", "24d", 0, 0.25, 0.25], ["Te", "8c", 0.25, 0.25, 0.25], ["Te", "24e", 0.2521, 0, 0]], "relaxed_in": "r²SCAN+rVV10", "starting_structure": "a calculated one from the Alexandria database"}, "values": {"plasma_frequency_eV": 3.46, "rms_fermi_velocity_1e5_m_per_s": 5.54, "resistivity_times_mean_free_path_1e-16_ohm_m2": 23.7}, "ground_state": {"method": "r²SCAN+rVV10", "program": "dft", "energy_above_hull_meV_per_atom": 65, "magnetic_order": "none"}, "notes_on_the_results": {"notes": ["On their own k-mesh, these sums have 0.40 states per eV and atom at the Fermi level."]}, "run_times": {"this_property": ["r²SCAN+rVV10 single point with band energies, 14 runs (15 atoms, 5×5×5 k-mesh): from 11 s (bands at 56 k-points) to 2.2 min (bands at 897 k-points) on 16 vCPUs (Intel Xeon), summing to 13 min.", "BoltzTraP2, band interpolation and Boltzmann transport, 7 runs (15 atoms, 8 bands): from 5 s (16 irreducible k-points) to 1.8 min (2,456 irreducible k-points) on 4 vCPUs (Intel Xeon), summing to 2.5 min.", "Together these used 3.5 vCPU-hours."]}}